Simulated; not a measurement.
{"film": "amorphous InGaZnO₄ (cooled at 3 K/ps)", "defect": "an oxygen vacancy", "method": "Plane-wave PAW DFT in VASP 6.6.1, with the potentials In_d, Ga_d_GW, Zn, O and H, at 450 eV, in a periodic amorphous cell of about 72 metal atoms, made self-consistent at the one k-point (¼, ¼, ¼). Each run begins with a rough one in PBEsol, which in a charged cell gives a BRMIX warning, as it starts from neutral atoms. Every run is a single point at a structure that r²SCAN relaxed in our DFT code, in a cell that a learned potential had quenched. A defect's structure is a minimum from a search about one site. It needn't be the lowest there, nor its charge the stable one. The cell has one defect for about 100 O, and a uniform background cancels any charge. Its O are matched to the perfect film's by the least movement, which also names any vacant site, and a distance from the defect is from the nearest of that site and its H. The O K edge is the absorption of X-rays by one O's 1s electron, in the dipole approximation, as the mean of three polarisations. The cell is made self-consistent, without spin, with a whole 1s electron or half of one taken from that O and from the cell, in the meta-GGA r²SCAN or LAK. With that density held, the empty levels are found at four special k-points. A line's energy is its level, plus the cost in total energy of the whole hole in the same functional, plus one constant for each method, which puts crystalline ZnO's highest peak at 537.6 eV, the median of seven published spectra, which span 1.1 eV. Lines are Gaussians, 1 eV wide at half height, and there are no vibrations or excitations of a second electron. Everything is for 528 to 548 eV. The edge is where the cross-section first reaches 0.25 Mb, the mean energy is weighted by it, and a peak is a maximum that stands out by 3% of the highest. An initial-state shift is the depth of r²SCAN's 1s level with no hole, less the mean in the perfect cell. For that, the levels of the half of the atoms that lie furthest from the defect are aligned with the perfect cell's. The O is the hydroxyl's, or at a vacancy the one within 4 Å whose level the vacancy changes most, up or down. It's compared with the O at the same site of the perfect film. A film's spectrum would be the mean over all its O. In, Ga and Zn count as bonded to O within 2.65, 2.35 and 2.5 Å, and to H within 2.45, 2.2 and 2.25, and H to O within 1.3.", "film's_making": "The film is modelled by 8 cubic, periodic and stoichiometric cells of 168 atoms, with no surface and no hydrogen of their own. A learned potential cooled each from a melt, at 3 K/ps from 1,900 to 700 K, at no pressure. r²SCAN relaxed the cells to zero pressure, though a cube keeps a shear stress of about 1 GPa, and aged them: it put a vacancy (neutral, and +2) or a proton at each O, or a hydride beside each metal atom, relaxed, undid that and relaxed again, and kept any form that was over 0.04 eV lower with no O–O or metal–metal bond. A wider search can still find lower ones. A sputtered or ALD film isn't made so, and its structure may differ.", "known_errors": "At three sites in r²SCAN with a whole hole, a 3×3×3 mesh in place of the four k-points changed the cross-section by 1% on average, and moved the edge and peaks by at most 0.1 eV, though a faint peak can come or go. No larger cell was tried, and no second code has repeated a spectrum.", "lab_check": "Six measured peaks of crystalline β-Ga₂O₃, In₂O₃ and Mg(OH)₂ were compared with our nearest ones. On the scale that we had fixed beforehand, from the highest peaks of ZnO and MgO, r²SCAN's with a whole hole were 1.0 eV off on average, or 30% of the peaks' spacing, which misses our bar of 15%. That matched different peaks of MgO, so after seeing the spectra we set the scale here on ZnO alone. On it the miss is 0.5 eV (15%) with a whole hole in either functional, which is no fresh test. Half a hole does as well on the oxides, but gives no separate first peak in the hydroxide. The heights weren't checked, and we found no measured spectrum of a film like these or of a defect.", "series": "O K edges: oxygen vacancies in amorphous InGaZnO₄ (cooled at 3 K/ps)", "cell": {"name": "cell 7, site 75", "atoms_with_no_defect": "In24 Ga24 Zn24 O96", "side_Å": 12.9, "film's_density_g/cm³": 5.88}, "charge": "0", "metals_about_the_vacant_site_in_the_perfect_film": "In3", "atoms_within_4_Å_of_the_defect_or_described_below,_by_their_numbers_in_this_cell,_xyz_in_Å": "the vacant site: 0.00 0.00 0.00; In 15: 0.82 0.47 1.60; In 8: -1.57 1.24 0.18; In 13: 0.14 -1.94 -0.88; O 99: -2.62 -0.25 -0.98; O 84: 2.72 0.32 0.84; Zn 64: 2.62 0.37 -1.18; O 145: 2.08 -1.47 -1.52; O 124: 1.80 2.15 -1.22; O 101: -2.39 -0.14 1.93; O 147: -0.74 2.47 1.71; O 149: -1.68 -2.63 -0.06; O 161: -1.33 2.39 -1.55; O 112: 0.11 -1.18 3.00; O 150: 1.20 -2.91 0.84; Ga 28: -2.96 -1.57 0.76; O 144: -0.78 -2.04 -2.84; Ga 31: 0.37 3.05 -1.90; Ga 33: -2.51 -1.46 -2.39; Ga 42: -1.50 -0.44 3.56; Ga 38: 0.83 -2.85 2.65", "O": "atom 147", "is": "the most changed O within 4 Å", "neighbours_(and_how_many_O_each_metal_has)": "Zn at 1.98 Å (4 O), In at 2.08 Å (5 O), In at 2.13 Å (5 O), In at 2.54 Å (4 O)", "from_the_defect_Å": 3.09, "in_the_perfect_film": "Zn at 2.03 Å (4 O), In at 2.16 Å (5 O), In at 2.17 Å (6 O), In at 2.31 Å (5 O)", "moved_from_there_Å": 0.19, "initial-state_shift_in_r²SCAN_eV": 0.1, "of_which_the_change_from_the_perfect_film_eV": -0.45, "absorption_in_the_perfect_film": {"cross-section_in_Mb_at_every_0.5_eV_from_528_eV": {"r²SCAN, whole hole": "0.00 0.00 0.00 0.00 0.00 0.01 0.04 0.13 0.38 0.82 1.06 1.03 1.02 0.97 0.91 0.87 0.78 0.68 0.65 0.64 0.64 0.57 0.50 0.49 0.49 0.44 0.39 0.37 0.36 0.34 0.32 0.28 0.26 0.28 0.32 0.35 0.39 0.41 0.40 0.40 0.42", "r²SCAN, half a hole": "0.00 0.00 0.00 0.00 0.00 0.02 0.07 0.18 0.41 0.80 1.02 1.01 1.08 1.13 1.10 1.03 0.94 0.87 0.83 0.84 0.82 0.74 0.69 0.67 0.62 0.55 0.51 0.48 0.45 0.42 0.37 0.32 0.32 0.34 0.38 0.42 0.44 0.42 0.42 0.45 0.47", "LAK, whole hole": "0.00 0.00 0.00 0.00 0.00 0.01 0.05 0.14 0.41 0.83 1.04 1.01 1.01 0.99 0.94 0.87 0.75 0.64 0.61 0.61 0.61 0.53 0.45 0.45 0.46 0.43 0.38 0.35 0.34 0.32 0.31 0.29 0.28 0.29 0.32 0.35 0.39 0.40 0.40 0.40 0.40"}, "peaks_in_eV_(and_Mb)": {"r²SCAN, whole hole": "533.1 (1.07)", "r²SCAN, half a hole": "534.5 (1.13)", "LAK, whole hole": "533.0 (1.04)"}, "edge_eV": {"r²SCAN, whole hole": 531.79, "r²SCAN, half a hole": 531.71, "LAK, whole hole": 531.76}, "mean_energy_eV": {"r²SCAN, whole hole": 538.15, "r²SCAN, half a hole": 538.27, "LAK, whole hole": 538.13}}, "absorption_with_the_defect": {"cross-section_in_Mb_at_every_0.5_eV_from_528_eV": {"r²SCAN, whole hole": "0.00 0.00 0.00 0.00 0.01 0.07 0.20 0.44 0.77 0.91 0.72 0.56 0.57 0.75 0.96 0.84 0.65 0.65 0.68 0.71 0.69 0.62 0.55 0.51 0.45 0.40 0.43 0.44 0.42 0.38 0.32 0.29 0.28 0.29 0.31 0.35 0.36 0.36 0.37 0.42 0.45", "r²SCAN, half a hole": "0.00 0.00 0.00 0.01 0.06 0.14 0.30 0.57 0.86 0.90 0.74 0.62 0.66 0.89 1.05 0.92 0.80 0.77 0.80 0.85 0.86 0.82 0.76 0.64 0.54 0.54 0.57 0.56 0.51 0.43 0.37 0.34 0.33 0.35 0.39 0.40 0.38 0.38 0.43 0.48 0.47", "LAK, whole hole": "0.00 0.00 0.00 0.00 0.02 0.09 0.23 0.48 0.78 0.86 0.68 0.57 0.60 0.79 0.95 0.77 0.61 0.63 0.67 0.71 0.67 0.57 0.50 0.48 0.42 0.38 0.40 0.42 0.40 0.37 0.32 0.29 0.29 0.30 0.32 0.34 0.36 0.36 0.37 0.41 0.44"}, "peaks_in_eV_(and_Mb)": {"r²SCAN, whole hole": "532.4 (0.91), 535.1 (0.96), 537.6 (0.71), 541.4 (0.44)", "r²SCAN, half a hole": "532.3 (0.92), 535.0 (1.05), 537.8 (0.86), 541.1 (0.57)", "LAK, whole hole": "532.3 (0.87), 535.0 (0.95), 537.5 (0.71), 541.5 (0.42)"}, "edge_eV": {"r²SCAN, whole hole": 531.13, "r²SCAN, half a hole": 530.87, "LAK, whole hole": 531.06}, "mean_energy_eV": {"r²SCAN, whole hole": 538.17, "r²SCAN, half a hole": 538.19, "LAK, whole hole": 538.14}}, "change_from_the_perfect_film_eV": {"edge": {"r²SCAN, whole hole": -0.67, "r²SCAN, half a hole": -0.84, "LAK, whole hole": -0.7}, "mean energy": {"r²SCAN, whole hole": 0.02, "r²SCAN, half a hole": -0.08, "LAK, whole hole": 0.01}}, "run_times": ["r²SCAN ground state, with core levels and field gradients, in VASP, 2 runs (167 to 168 atoms): 936 to 1,044 s each on 16 vCPUs (Intel Xeon).", "r²SCAN single point with a core hole, and its absorption at that density, in VASP, 2 runs (167 to 168 atoms): 2,431 to 3,139 s each on 16 vCPUs (AMD EPYC, Intel Xeon).", "r²SCAN single point with half a core hole, and its absorption at that density, in VASP, 2 runs (167 to 168 atoms): 2,247 to 3,022 s each on 16 vCPUs (Intel Xeon).", "LAK single point with a core hole, and its absorption at that density, in VASP, 2 runs (167 to 168 atoms): 2,942 to 3,733 s each on 16 vCPUs (Intel Xeon).", "LAK ground state, with core levels and field gradients, in VASP, 2 runs (167 to 168 atoms): 782 to 1,050 s each on 16 vCPUs (AMD EPYC, Intel Xeon)."]}